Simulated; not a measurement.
{"formula": "V4Mo3Sn", "space_group": "P4/mmm", "property": "plasma frequency and Fermi velocity", "method": {"name": "r²SCAN", "program": "The DFT code and BoltzTraP2 26.3.1", "known_error": "In our tests on 28 metals, its plasma frequencies missed the measured ones by 13% in the median and were mostly too high, most of all in the magnets Fe and FeSn, at 1.7 and 2.6 times the measured."}, "notes": ["BoltzTraP2 interpolated the bands from 1056 irreducible k-points. The sums over the Fermi surface are at 300 K, without spin–orbit coupling. The plasma frequency is Drude's, unscreened. All electrons are taken to have one mean free path λ, which isn't calculated. Correlations that make electrons heavier are left out."], "structure": {"cell": {"a": 4.392, "c": 6.214}, "sites": [["V", "4i", 0, 0.5, 0.2326], ["Mo", "1a", 0, 0, 0], ["Mo", "1b", 0, 0, 0.5], ["Mo", "1c", 0.5, 0.5, 0], ["Sn", "1d", 0.5, 0.5, 0.5]], "relaxed_in": "r²SCAN", "starting_structure": "a calculated one from the Alexandria database"}, "values": {"plasma_frequency_eV": 2.95, "rms_fermi_velocity_1e5_m_per_s": 3.18, "resistivity_times_mean_free_path_1e-16_ohm_m2": 19.8, "lowest_plasma_frequency_eV": 2.62, "highest_plasma_frequency_eV": 3.51, "resistivity_times_mean_free_path_along_best_axis_1e-16_ohm_m2": 14.5, "resistivity_times_mean_free_path_along_worst_axis_1e-16_ohm_m2": 24.2}, "ground_state": {"method": "r²SCAN", "program": "dft", "energy_above_hull_meV_per_atom": 61, "magnetic_order": "none"}, "notes_on_the_results": {"notes": ["The plasma frequency is 2.62 eV in the ab plane and 3.51 along c, with a root mean square of 2.95. On their own k-mesh, these sums have 0.49 states per eV and atom at the Fermi level.", "The resistivity times λ is 24.2 × 10⁻¹⁶ Ω m² in the ab plane and 14.5 along c, with a harmonic mean of 19.8."]}, "run_times": {"this_property": ["r²SCAN single point with band energies, 2 runs (8 atoms, 392 k-points): 12 s (bands at 75 k-points) and 14 s (bands at 168 k-points) on 4 vCPUs (AMD EPYC).", "r²SCAN single point with band energies, 5 runs (8 atoms, 392 k-points): from 9 s (bands at 396 k-points) to 18 s (bands at 1,056 k-points) on 16 vCPUs (AMD EPYC), summing to 63 s.", "BoltzTraP2, band interpolation and Boltzmann transport, 4 runs (8 atoms, 8 bands): from 4 s (168 irreducible k-points) to 10 s (1,056 irreducible k-points) on 4 vCPUs (AMD EPYC), summing to 25 s.", "Together these used 20 vCPU-minutes."]}}